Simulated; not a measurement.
{"title": "Diffusion of Ta through hexagonal NbN, by Nb vacancies", "series": ["Guests in hexagonal NbN, on the Nb site", "Ta in conducting nitrides, on a metal's site"], "method": "Plane-wave PAW DFT in our DFT code, in a neutral periodic cell of the ideal crystal, of fixed size, at 0 K, with no zero-point energy or spin–orbit coupling. The learned potential PET-OMat-S 1.0 proposed starting structures, and gives none of the values. r²SCAN relaxed them with quicker settings: a 2×2×2 k-mesh, a smearing of 0.2 eV, coarser grids, larger cores for a host's late metals, and plane waves that fade out around 390 eV. r²SCAN's energies are single points at those structures, on a 6×6×6 mesh (interpolated from a coarser one) with that cutoff at 510 eV and a search for lower electronic and magnetic states, and are extrapolated from a smearing of 0.1 eV to none. PBEsol, RPBE and optB86b-vdW gave single points on the coarse mesh, with spin only where r²SCAN has moments and with those structures stretched to each one's own lattice, and take r²SCAN's correction for the mesh. Tantalum has 13 valence electrons.", "search": "The potential found 9 forms and tried 54 paths between them. r²SCAN then made 10 relaxations, screened the saddles that could matter by single points, and made 5 climbing-image elastic bands, from bent starts. No saddle's vibrations were calculated. The search allows one vacancy, within 5.2 Å of the guest, and at most one host atom on a wrong site, so it leaves out clusters of vacancies. This is diffusion through the perfect lattice, while in a real film grain boundaries are often much faster.", "definitions": "The migration barrier is the highest saddle of the lowest path found on which the guest can travel without end, over the defect's lowest form. The pair has to travel as a whole, so the vacancy must also get round the guest, or leave it and come back. A binding energy is positive where the two attract. The activation energies are the highest saddle over the lone guest on its site, with and without the cost of making the vacancy, and hold at low temperature while few guests are paired. But where a vacancy costs less than the binding energy, most guests on these sites are paired in equilibrium, so the one with equilibrium vacancies counts from the pair, and equals the migration barrier. Clusters aren't allowed for. A guest that prefers another sort of site has to pay that difference too. A removed host atom goes to a reservoir at either of two limits. Each is where the host meets that pure element (body-centred cubic Nb; N₂ gas) or, if that comes first, where the other element's vacancies cost nothing. Each method has its own limits, which are named as in r²SCAN. These are outer bounds, which ignore antisites, the host's other compounds and any that the guest would form. A relaxation volume is by how much the defect would swell the crystal at a fixed shape (which the bulk modulus also assumes), and directions are on the conventional cell's three axes.", "known_errors": "Against measurements, the main method's activation energies with equilibrium vacancies, taken at a pure element's chemical potential or midway between the two and not at these records' narrower limits, were 51% off on average (2.25 eV, and at worst 101% too high, for Mo in MoSi₂) for 10 cases in TiC, ZrC, NbC, NiAl, MoSi₂, TiSi₂, CoSi₂ and TiN, and 9 were too high. That misses our mark for the values. The other functionals erred alike. The cell's size and the search's limits explain a part. The rest, which wasn't tested, is probably that real samples are off stoichiometry, and diffuse by clusters of defects or along boundaries. So diffusion in a real film may be many decades faster. The barrier wasn't checked apart from the other terms. In tests, a final mesh 1.6 times as dense moved 9 barriers by 0.01 eV on average (0.4% of their size, and 0.03 eV at most), and 21 vacancies' formation energies by 0.03 eV on average (1.4% of their size, and 0.13 eV at most). Cells of twice the size moved 14 barriers by 0.09 eV on average (3.0% of their size, and 0.39 eV at most), and 12 vacancies' formation energies by 0.07 eV on average (2.3% of their size, and 0.29 eV at most). VASP in our DFT code's place moved 7 barriers by 0.01 eV on average (0.3% of their size, and 0.02 eV at most), and 4 vacancies' formation energies by 0.01 eV on average (0.3% of their size, and 0.02 eV at most). The search can miss a lower path or form. Of 53 routes that a test searched again, twice as hard and with other potentials, 4 ended with a saddle or a resting form over 0.1 eV lower, and 2 with one that much higher, by up to 23% of the barrier. Binding energies are less sure in proportion. The denser mesh moved 7 of them by 0.03 eV on average (9% of their size, and 0.06 eV at most), and the larger cells moved 10 by 0.04 eV (10%, and 0.14 eV at most).", "host": {"name": "hexagonal NbN", "structure": "WC type", "space_group": "P-6m2 (187)", "r²SCAN lattice constants, Å": [2.953, 2.953, 2.876], "r²SCAN bulk modulus, GPa": 332, "supercell": "128 sites, at least 11.5 Å from their images", "formation energy, eV per atom": {"r²SCAN": -1.33, "PBEsol": -1.33, "RPBE": -0.95, "optB86b-vdW": -1.34}, "r²SCAN mean Bader charges, e": {"Nb": 1.59, "N": -1.59}, "r²SCAN chemical potentials, in eV from the pure elements'": {"Nb-rich": {"Nb": 0.0, "N": -2.66}, "N-rich": {"Nb": -2.66, "N": 0.0}}}, "values": {"migration barrier, eV": {"r²SCAN": 3.17, "PBEsol": 3.2, "RPBE": 3.01, "optB86b-vdW": 3.14}, "vacancy's formation energy, eV": {"against pure Nb": {"r²SCAN": 3.69, "PBEsol": 3.69, "RPBE": 3.07, "optB86b-vdW": 3.71}, "Nb-rich": {"r²SCAN": 3.69, "PBEsol": 3.69, "RPBE": 3.07, "optB86b-vdW": 3.71}, "N-rich": {"r²SCAN": 1.03, "PBEsol": 1.03, "RPBE": 1.17, "optB86b-vdW": 1.04}}, "activation energy with equilibrium vacancies, eV": {"Nb-rich": {"r²SCAN": 6.84, "PBEsol": 6.87, "RPBE": 6.07, "optB86b-vdW": 6.84}, "N-rich": {"r²SCAN": 4.19, "PBEsol": 4.21, "RPBE": 4.16, "optB86b-vdW": 4.17}}, "binding energy of the lowest pair, eV": {"r²SCAN": 0.02, "PBEsol": 0.01, "RPBE": 0.01, "optB86b-vdW": 0.01}, "activation energy at a fixed concentration of vacancies, eV": {"r²SCAN": 3.15, "PBEsol": 3.18, "RPBE": 2.99, "optB86b-vdW": 3.13}, "r²SCAN binding energy of a pair 5.11 Å apart, eV": 0.0, "the path's highest hop that moves the guest": {"in which": "the guest moves 2.59 Å", "its top over the lowest pair, eV": {"r²SCAN": 2.27, "PBEsol": 2.09, "RPBE": 1.94, "optB86b-vdW": 2.09}}, "directions": "That barrier is for travel along [0 0 1] or any equivalent. A vacancy that goes further than 5.2 Å from the guest wasn't tried, and might open more directions at that barrier.", "migration barrier in all three dimensions (an upper bound), eV": {"r²SCAN": 3.44, "PBEsol": 3.45, "RPBE": 3.27, "optB86b-vdW": 3.39}, "agreement": "r²SCAN, PBEsol, RPBE and optB86b-vdW put the migration barrier from 3.01 to 3.20 eV, a spread of 6% of r²SCAN's value."}, "rates": {"about": "Each is log₁₀ of a rate in s⁻¹, as ν exp(−E/kT) with that functional's energy. ν is 4.5 THz, the frequency in a sine-shaped well of the limiting hop's r²SCAN height, length and mass. That leaves out the entropy and the number of equivalent hops, which can add two or more decades, and an error of 0.1 eV is 0.75 decades at 400 °C.", "one pair's passages over the highest saddle": {"100 °C": {"r²SCAN": -30.2, "PBEsol": -30.5, "RPBE": -27.9, "optB86b-vdW": -29.8}, "400 °C": {"r²SCAN": -11.1, "PBEsol": -11.3, "RPBE": -9.8, "optB86b-vdW": -10.9}, "800 °C": {"r²SCAN": -2.2, "PBEsol": -2.4, "RPBE": -1.5, "optB86b-vdW": -2.1}}}, "the lowest form, in r²SCAN": {"form": "The guest is on a site of Nb, 0.01 Å from its centre. Empty site: Nb (4.1 Å from the guest).", "guest's nearest atoms' distances, Å": {"N": [2.14, 2.21, 2.21, 2.21, 2.22, 2.23]}, "guest's Bader charge, e": 1.79, "guest's Bader volume, Å³": 11.4, "guest's moment, μB": 0.0, "relaxation volume, Å³": -4.9, "atoms around the guest (x y z from it, Å)": "N 1.37 -0.89 1.39; N 1.48 -0.83 -1.42; N -1.46 -0.83 -1.44; N -1.46 -0.83 1.44; N 0.01 1.70 1.44; N 0.01 1.70 -1.44; Nb 0.04 -0.01 2.88; Nb 0.01 0.01 -2.88; Nb 1.47 -2.55 0.00; Nb -1.47 -2.55 0.00; Nb -2.95 0.02 0.00; Nb -1.47 2.57 0.00; Nb 2.96 0.01 0.14; Nb 1.49 2.58 0.00"}, "the highest saddle, in r²SCAN": {"on a hop in which": "an atom of Nb moves 2.88 Å", "that atom's nearest atoms' distances, Å": {"N": [1.98, 1.99, 2.47, 2.47, 2.47, 2.48], "Nb": [2.5]}, "guest's nearest atoms' distances, Å": {"N": [2.14, 2.18, 2.22, 2.23, 2.26, 2.26]}, "guest's Bader charge, e": 1.83, "guest's Bader volume, Å³": 11.7, "guest's moment, μB": 0.02, "relaxation volume, Å³": -2.2, "atoms around the guest (x y z from it, Å)": "N 1.48 -0.93 1.24; N -1.52 -0.87 1.30; N 0.09 1.74 1.38; N -1.44 -0.83 -1.49; N 0.02 1.70 -1.49; N 1.48 -0.83 -1.49; Nb -1.47 -2.54 -0.07; Nb -2.94 0.01 -0.07; Nb -1.44 2.57 -0.06; Nb 0.02 0.01 -2.95; Nb 1.49 -2.56 -0.08; Nb 2.99 0.00 0.00; Nb 1.50 2.59 -0.06; Nb 1.50 0.30 2.81"}, "path": {"about": "Energies here are r²SCAN's with the quicker settings, over form A, which is the lowest with the final ones. These hops can be repeated without end, and each round advances the guest by 2.88 Å along [0 0 1] on average.", "forms": {"A": {"energy, eV": 0.0, "form": "The guest is on a site of Nb, 0.01 Å from its centre. Empty site: Nb (4.1 Å from the guest)."}, "B": {"energy, eV": 1.89, "form": "The guest is on a site of Nb, 0.02 Å from its centre. Empty or shared sites: Nb (2.9 Å from the guest), Nb (4.1 Å from the guest). An atom of Nb (3.3 Å from the guest) lies off the sites, 1.97 Å from an atom of N."}, "C": {"energy, eV": 0.01, "form": "The guest is on a site of Nb, 0.04 Å from its centre. Empty site: Nb (2.9 Å from the guest)."}, "D": {"energy, eV": 0.04, "form": "The guest is on a site of Nb, 0.14 Å from its centre. Empty site: Nb (2.7 Å from the guest)."}}, "hops": [{"from": "A", "to": "B", "in which": "an atom of Nb moves 1.28 Å", "top, eV": 1.92}, {"from": "B", "to": "C", "in which": "an atom of Nb moves 1.31 Å", "top, eV": 1.94}, {"from": "C", "to": "B", "in which": "an atom of Nb moves 1.31 Å", "top, eV": 1.94}, {"from": "B", "to": "A", "in which": "an atom of Nb moves 1.28 Å", "top, eV": 1.92}, {"from": "A", "to": "D", "in which": "an atom of Nb moves 2.88 Å", "top, eV": 3.18}, {"from": "D", "to": "D", "in which": "the guest moves 2.59 Å", "top, eV": 2.21}, {"from": "D", "to": "A", "in which": "an atom of Nb moves 2.88 Å", "top, eV": 3.18}]}, "run_times": ["r²SCAN relaxation of the perfect supercell, in our DFT code (128 atoms): 78 s on 16 vCPUs (AMD EPYC).", "r²SCAN single points at the full cutoff, on the fine mesh with a search for lower electronic states, and on the coarse mesh, in our DFT code, 8 runs (127 to 128 atoms): 542 to 2,605 s each on 16 vCPUs (AMD EPYC, AMD EPYC 9755, Intel Xeon).", "single points in PBEsol, RPBE, optB86b-vdW, in our DFT code, 4 runs (127 to 128 atoms): 111 to 5,566 s each on 8 vCPUs (AMD EPYC, Intel Xeon).", "relaxations of a reference crystal or molecule in each functional, in our DFT code, 8 runs (1 to 2 atoms): 5 to 19 s each on 8 vCPUs (AMD EPYC).", "a search for forms and paths with the learned potential PET-OMat-S 1.0, which only proposes structures (127 atoms): 716 s on 8 vCPUs (AMD EPYC).", "a stretch of the search for the lowest path, which is many r²SCAN relaxations and elastic bands, in our DFT code, 5 runs (127 atoms): 3 to 3,148 s each on 16 vCPUs (AMD EPYC, Intel Xeon).", "a search for single sites' forms with the learned potential PET-OMat-S 1.0, which only proposes structures, 2 runs (127 to 128 atoms): 58 to 329 s each on 4 vCPUs (AMD EPYC, Intel Xeon).", "r²SCAN relaxations of one site, in our DFT code, 2 runs (127 to 128 atoms): 106 to 295 s each on 8 vCPUs (AMD EPYC, Intel Xeon)."]}